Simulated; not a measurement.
{"series": "Knocking atoms off Si(100)-(2×1), with one OH and one H on each dimer, and every OH on the same side of the row, then modified (OH replaced by Cl: 4 in the cell, or 3.4 per nm²), along the normal", "what_changes": "the kicked atoms", "about": "These values are gathered from the members' own records, and the series may have further members that aren't given here. A pair of members is compared in the methods that have both. The methods disagree on it if two put it in opposite orders, each by more than any stated margin, and it's otherwise too close to tell if one is within that margin. Signs are counted likewise. A percentage is null where the mean size is within the margin. Agreement between methods doesn't show that they're right.", "quantities": [{"quantity": "the least kick that takes it off, in eV", "methods_and_checks": ["Molecular dynamics in r²SCAN in VASP, on few k-points, with each threshold found to within 3%. Where surfaces are compared, each has one site, chosen for its few bonds to the host, and beside a foreign atom if any is. It needn't be the easiest site. A group's atoms all get the same velocity, and the threshold for a recoil of just one of them could be quite different. A sample was searched again in other functionals. Three thresholds in r²SCAN were checked against electron-beam damage. A threshold's largest part is the energy to free an atom, which was checked by 24 elements' cohesive energies, without zero-point or spin–orbit terms. In r²SCAN those are a mean of 0.36 eV (6%) off, and the differences between elements 0.51 eV (25%), of which 94% have the right sign. The three thresholds meet the marks that were set beforehand, but those differences miss theirs, of 20%, so a comparison between elemental solids is rough."], "members": [{"member": "Cl from atom 73, with 1 bond to Si", "r²SCAN": 4.97}, {"member": "SiCl from atom 65, with 3 bonds to Si", "r²SCAN": 9.74}]}, {"quantity": "the frozen removal energy, in eV", "methods_and_checks": ["In VASP, on few k-points. The energy to take the kicked atoms far away with every atom frozen, theirs and the slab's, as single points on the r²SCAN structure. The slab and the free atoms are each neutral, and each the lowest that a few starting spins led to. The other methods start from r²SCAN's electronic states, and only rVV10 has long-range dispersion. Nothing relaxes, so it's more than a desorption energy. It can't be measured."], "members": [{"member": "Cl from atom 73, with 1 bond to Si", "r²SCAN": 4.12, "r²SCAN+rVV10": 4.22, "PBEsol": 4.38, "RPBE": 3.87, "HSE06": 4.13}, {"member": "SiCl from atom 65, with 3 bonds to Si", "r²SCAN": 6.29, "r²SCAN+rVV10": 6.53, "PBEsol": 6.25, "RPBE": 5.49, "HSE06": 6.34}], "agreement": {"margin": 0.1, "all methods": {"on_each_member's_sign": {"agree": 2, "disagree": 0}, "on_each_pair's_order": {"agree": 1, "disagree": 0}}, "r²SCAN+rVV10 against r²SCAN": {"on_each_member's_sign": {"agree": 2, "disagree": 0}, "on_each_pair's_order": {"agree": 1, "disagree": 0}, "mean_difference": 0.17, "mean_absolute_difference_as_percent_of_the_mean_size": 3.3, "mean_absolute_difference_in_changes_between_members_as_percent_of_their_mean_size": 6.5}, "PBEsol against r²SCAN": {"on_each_member's_sign": {"agree": 2, "disagree": 0}, "on_each_pair's_order": {"agree": 1, "disagree": 0}, "mean_difference": 0.11, "mean_absolute_difference_as_percent_of_the_mean_size": 2.9, "mean_absolute_difference_in_changes_between_members_as_percent_of_their_mean_size": 13.8}, "RPBE against r²SCAN": {"on_each_member's_sign": {"agree": 2, "disagree": 0}, "on_each_pair's_order": {"agree": 1, "disagree": 0}, "mean_difference": -0.525, "mean_absolute_difference_as_percent_of_the_mean_size": 10.1, "mean_absolute_difference_in_changes_between_members_as_percent_of_their_mean_size": 25.3}, "HSE06 against r²SCAN": {"on_each_member's_sign": {"agree": 2, "disagree": 0}, "on_each_pair's_order": {"agree": 1, "disagree": 0}, "mean_difference": 0.03, "mean_absolute_difference_as_percent_of_the_mean_size": 0.6, "mean_absolute_difference_in_changes_between_members_as_percent_of_their_mean_size": 1.8}}}]}